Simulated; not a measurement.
{"formula": "La3NSe2", "space_group": "C2/c", "property": "plasma frequency and Fermi velocity", "method": {"name": "r²SCAN+rVV10", "program": "The DFT code and BoltzTraP2 26.3.1", "known_error": "In our tests on 28 metals, its plasma frequencies missed the measured ones by 13% in the median and were mostly too high, most of all in the magnets Fe and FeSn, at 1.7 and 2.6 times the measured."}, "notes": ["BoltzTraP2 interpolated the bands from 1414 irreducible k-points. The sums over the Fermi surface are at 300 K, without spin–orbit coupling. The plasma frequency is Drude's, unscreened. All electrons are taken to have one mean free path λ, which isn't calculated. Correlations that make electrons heavier are left out.", "The remaining notes are on the crystal's structure and ground state.", "The crystal's structure is within 0.1 Å of space group Immm."], "structure": {"cell": {"a": 13.361, "b": 5.893, "c": 7.866, "beta": 107.12}, "sites": [["La", "4e", 0, 0.0008, 0.25], ["La", "8f", 0.1344, 0.5, 0.5673], ["N", "4e", 0, 0.4986, 0.25], ["Se", "8f", 0.1782, 0, 0.0892]], "relaxed_in": "r²SCAN+rVV10", "starting_structure": "a calculated one from the Alexandria database"}, "values": {"plasma_frequency_eV": 3.77, "rms_fermi_velocity_1e5_m_per_s": 5.61, "resistivity_times_mean_free_path_1e-16_ohm_m2": 20.3, "lowest_plasma_frequency_eV": 2.52, "highest_plasma_frequency_eV": 4.53, "resistivity_times_mean_free_path_along_best_axis_1e-16_ohm_m2": 15.4, "resistivity_times_mean_free_path_along_worst_axis_1e-16_ohm_m2": 38.7}, "ground_state": {"method": "r²SCAN+rVV10", "program": "dft", "energy_above_hull_meV_per_atom": 77, "magnetic_order": "none"}, "notes_on_the_results": {"notes": ["The plasma frequency is 4.53 eV along b, 3.97 at 2° from c and 2.52 at 2° from the normal to the bc plane, with a root mean square of 3.77. On their own k-mesh, these sums have 0.43 states per eV and atom at the Fermi level.", "The resistivity times λ is 15.4 × 10⁻¹⁶ Ω m² along b, 17.7 at 2° from c and 38.7 at 2° from the normal to the bc plane, with a harmonic mean of 20.3."]}, "run_times": {"this_property": ["r²SCAN+rVV10 single point with band energies, 7 runs (12 atoms, 200 k-points): from 19 s (bands at 72 k-points) to 69 s (bands at 1,414 k-points) on 16 vCPUs, summing to 4.1 min.", "BoltzTraP2, band interpolation and Boltzmann transport, 4 runs (12 atoms, 6 bands): from 2 s (72 irreducible k-points) to 10 s (1,414 irreducible k-points) on 4 vCPUs (AMD EPYC), summing to 17 s.", "Together these used 67 vCPU-minutes."]}}